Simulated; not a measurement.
{"formula": "CaMgTi2O6", "space_group": "R3", "property": "elastic stiffness", "method": {"name": "r²SCAN, from the stresses under strains of about 1% with the atoms relaxed, at 0 K", "program": "dft", "known_error": "In our tests of r²SCAN on semiconductors and insulators without moments, the bulk modulus was typically 6% from the measured one (167 crystals), and the shear modulus 4%, mostly too high (57)."}, "notes": ["The constants are the independent ones, in Voigt's notation, with x along a and y in the plane of a and b.", "The first three moduli are a polycrystal's, as Hill's means of Reuss's and Voigt's bounds, and they give the sound speeds and the Debye temperature. The hydrostatic bulk modulus is a single crystal's, in the limit of zero pressure. The minimum conductivity is Cahill's estimate of what vibrations alone would carry in the same solid fully disordered, at high temperature, and isn't the crystal's.", "An elastically stable crystal can still have unstable vibrations.", "The remaining notes are on the crystal's structure and ground state.", "In a wide-gap oxide of Ti, V, Nb, Ta, Mo or W, the gap in r²SCAN is typically 0 to 15% below the measured edge of absorption, by our tests."], "structure": {"cell": {"a": 5.182, "c": 14.279}, "sites": [["Ca", "3a", 0, 0, 0], ["Mg", "3a", 0, 0, 0.2767], ["Ti", "3a", 0, 0, 0.487], ["Ti", "3a", 0, 0, 0.7812], ["O", "9b", 0.0156, 0.4181, 0.0527], ["O", "9b", 0.0248, 0.6805, 0.5417]], "relaxed_in": "r²SCAN", "starting_structure": "a calculated one, made by putting other elements into a structure from the Materials Project or the Crystallography Open Database and relaxing it with the learned potential PET-OMat"}, "values": {"bulk_modulus_GPa": 159, "shear_modulus_GPa": 78.5, "young_modulus_GPa": 202, "poisson_ratio": 0.29, "elastically_stable": true, "elastic_constants_GPa": {"C11": 318, "C12": 142, "C13": 80.3, "C33": 229, "C44": 67.8, "C14": 11.6, "C15": 16.9}, "density_g_per_cm3": 3.84, "hydrostatic_bulk_modulus_GPa": 155, "bulk_modulus_bounds_GPa": [155, 163], "shear_modulus_bounds_GPa": [74.9, 82.2], "universal_anisotropy_index": 0.54, "bulk_over_shear_modulus": 2.02, "young_moduli_along_x_y_z_GPa": [233, 233, 201], "linear_compressibilities_along_x_y_z_per_TPa": [1.61, 1.61, 3.24], "longitudinal_sound_speed_km_per_s": 8.29, "transverse_sound_speed_km_per_s": 4.52, "mean_sound_speed_km_per_s": 5.04, "debye_temperature_K": 674, "minimum_lattice_thermal_conductivity_W_per_m_K": 1.9}, "ground_state": {"method": "r²SCAN", "program": "dft", "energy_above_hull_meV_per_atom": 33, "magnetic_order": "none"}, "run_times": {"this_property": ["r²SCAN relaxation in a fixed cell for the elastic constants, 5 runs (10 atoms, 196 k-points): from 6 s (1 step) to 23 s (5 steps) on 16 vCPUs (AMD EPYC), summing to 79 s."]}}